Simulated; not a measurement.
{"formula": "Ta4GeP", "space_group": "P4/mcc", "property": "Bader charges", "method": {"name": "r²SCAN, with Bader's analysis of the density", "program": "our DFT code", "known_error": "In our tests on over 100 crystals, our DFT code's and VASP's mean charges of an element differed by 0.01 e in the median, and by about 0.3 e at most, in perchlorates, where our DFT code's match a calculation with all the electrons."}, "notes": ["A Bader charge is not an oxidation state: in a salt it's usually smaller, and in an alloy it also counts how the atoms share the space.", "Our own script averages the atoms' charges, and gives any maximum of the density on a bond between two like atoms of a non-metal or metalloid to those atoms.", "Electrons between the atoms, as in an electride, count as an atom's unless the density has a maximum there.", "The values leave out spin–orbit coupling."], "values": {"mean_charges_e": {"Ta": 0.73, "Ge": -1.27, "P": -1.64}, "mean_basin_volumes_Å3": {"Ta": 15.9, "Ge": 17.2, "P": 15.6}}, "structure": {"cell": {"a": 6.101, "c": 5.18}, "sites": [["Ta", "8m", 0.1732, 0.3462, 0], ["Ge", "2a", 0, 0, 0.25], ["P", "2c", 0.5, 0.5, 0.25]], "relaxed_in": "r²SCAN", "starting_structure": "a calculated one from the Alexandria database"}, "ground_state": {"method": "r²SCAN", "program": "our DFT code", "energy_above_hull_meV_per_atom": 87, "magnetic_order": "none"}, "run_times": {"this_property": ["Our DFT code, r²SCAN single point with Bader charges (12 atoms, 432 k-points): 63 s on 4 vCPUs (Intel Xeon)."]}}